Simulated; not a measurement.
{"material": "amorphous Dy₀.₆Al₀.₄O₀.₉₁N₀.₃₉ on monolayer MoSe₂", "family": "amorphous insulators on monolayer channels", "design": {"channel": "MoSe2", "host": "Dy", "guest": "Al", "share": 0.4, "nitrogen": 0.3}, "what": "one cell of amorphous Dy₀.₆Al₀.₄O₀.₉₁N₀.₃₉", "formula": "Al19Dy28N19O42", "method": "Quenched from the melt with the learned potential PET-MAD, which also gave the vibrations, and relaxed with its cell in r²SCAN (our DFT code). The gap with vibrations is from one snapshot, so its difference from the gap at rest is noisy. A gap is at Γ. It passes over one filled level for every 20 anions, and up to as many empty ones that are spread over fewer than ten atoms. The optical permittivity is from r²SCAN in VASP.", "check_against_measurements": {"summary": "This method failed its check, against 20 barriers for holes by photoemission on MoS₂ and WS₂ of one or more layers. A change of insulator was 1.31 eV off (root mean square), where 0.5 was allowed and predicting no change gives 1.28. The values were 1.0 eV off, and the worst, one each of TiO₂ and ZnO, 2.5 eV. Three changes of channel on silica were 0.95 eV off, against 0.57. Six conduction edges by internal photoemission were from 0.4 eV too low to 1.4 eV too high. These figures are from before hydrogen was tethered to the anions in the melt. The channel's gap, which the barrier for electrons subtracts, is unchecked, as are the density, the permittivity and the bonds.", "properties": {}}, "known_limit": "Where our DFT code holds a lanthanide's 4f shell in the core, it uses pslibrary's PAW files with an added f projector. That projector was set by agreement with VASP, so a repeat in VASP isn't wholly independent.", "caveats": ["The learned potential treated Dy as Y. DFT has Dy with its 4f shell in the core, so the edges leave out any 4f levels.", "By our own rule, a cell is partly crystallised if its cations' strongest Bragg peak is over half a perfect crystal's. Glassy ones have 0.15 to 0.4 of it, and some lie between.", "The hybrid's gaps of these glasses can miss those of real films by about 2 eV either way. Silica's is 9.9 eV against a measured 8.9 (Afanas'ev and Stesmans, 2000)."], "quench_ps": 13.8, "partly_crystallised": false, "density_g_cm3": 6.598, "optical_permittivity_zz": 4.062, "gap_ev": {"r2scan": 3.081, "hse06": 3.861, "dielectric_dependent_pbe0": 4.56, "dielectric_dependent_pbe0_with_vibrations": 4.027}, "cations": {"Al": {"anions_around": 4.053, "median_bond_angstrom": 1.821}, "Dy": {"anions_around": 6.321, "median_bond_angstrom": 2.319}}, "largest_force_left_ev_angstrom": 0.017, "structure_from_learned_potential": {"lattice_angstrom": [[11.507, 0.0, 0.0], [0.0, 11.507, 0.0], [0.0, 0.0, 11.507]], "sites_fractional": [["Al", 0.3646, 0.5114, 0.2808], ["O", 0.609, 0.2547, 0.8776], ["O", 0.3823, 0.2667, 0.0026], ["Al", 0.5155, 0.193, 0.9874], ["Dy", 0.2395, 0.7904, 0.1369], ["O", 0.4445, 0.3965, 0.3513], ["N", 0.5916, 0.2326, 0.1216], ["Dy", 0.6232, 0.7595, 0.1984], ["O", 0.7822, 0.1055, 0.1845], ["O", 0.9861, 0.2849, 0.259], ["N", 0.4931, 0.0465, 0.2606], ["O", 0.7908, 0.4302, 0.9893], ["O", 0.9064, 0.9007, 0.6218], ["N", 0.6051, 0.2442, 0.5933], ["Dy", 0.5157, 0.6125, 0.5113], ["Al", 0.1125, 0.5301, 0.1615], ["Dy", 0.8965, 0.1332, 0.3322], ["O", 0.2542, 0.9736, 0.7665], ["Al", 0.7677, 0.6631, 0.5815], ["Dy", 0.2989, 0.0376, 0.5838], ["O", 0.2183, 0.4535, 0.2502], ["Al", 0.034, 0.1554, 0.8893], ["Dy", 0.2831, 0.4242, 0.0239], ["Dy", 0.4227, 0.2564, 0.2228], ["Dy", 0.8452, 0.6264, 0.0687], ["Dy", 0.3987, 0.831, 0.7861], ["O", 0.1782, 0.2165, 0.1378], ["Dy", 0.9926, 0.5165, 0.5968], ["N", 0.4288, 0.5076, 0.1258], ["O", 0.7141, 0.0222, 0.4355], ["N", 0.2725, 0.9869, 0.1785], ["N", 0.3206, 0.1763, 0.3965], ["Al", 0.1477, 0.0645, 0.1142], ["Al", 0.4465, 0.9516, 0.1173], ["N", 0.9553, 0.2401, 0.9922], ["Dy", 0.6546, 0.6921, 0.8513], ["N", 0.8178, 0.7659, 0.1989], ["N", 0.6301, 0.9365, 0.1085], ["N", 0.8362, 0.8063, 0.9323], ["Dy", 0.5994, 0.4448, 0.0111], ["Al", 0.6157, 0.9641, 0.9519], ["N", 0.4754, 0.9541, 0.619], ["Al", 0.6178, 0.8933, 0.6627], ["Al", 0.0404, 0.2847, 0.1166], ["Dy", 0.8341, 0.9626, 0.7937], ["Dy", 0.1071, 0.9566, 0.3634], ["O", 0.2308, 0.8122, 0.9383], ["Al", 0.9254, 0.7203, 0.8378], ["N", 0.1213, 0.0396, 0.9557], ["O", 0.5812, 0.498, 0.8244], ["Dy", 0.2884, 0.136, 0.8728], ["Dy", 0.8439, 0.9269, 0.1007], ["Al", 0.6293, 0.082, 0.1852], ["O", 0.9813, 0.582, 0.2054], ["Dy", 0.945, 0.7141, 0.3368], ["O", 0.6758, 0.5372, 0.5803], ["O", 0.8378, 0.2067, 0.5026], ["O", 0.4155, 0.4675, 0.6317], ["O", 0.2774, 0.7138, 0.6942], ["O", 0.9602, 0.1031, 0.7668], ["N", 0.633, 0.6343, 0.0424], ["O", 0.4358, 0.6683, 0.8952], ["O", 0.2023, 0.6114, 0.0655], ["O", 0.0855, 0.4203, 0.056], ["N", 0.1084, 0.3642, 0.5481], ["O", 0.059, 0.1308, 0.4451], ["N", 0.6969, 0.8056, 0.5547], ["O", 0.3482, 0.6112, 0.3975], ["O", 0.8688, 0.6167, 0.4786], ["O", 0.1477, 0.9108, 0.5529], ["Dy", 0.9862, 0.2189, 0.6129], ["N", 0.3572, 0.1996, 0.6924], ["Dy", 0.4364, 0.3022, 0.5232], ["Dy", 0.6885, 0.3919, 0.6988], ["Dy", 0.968, 0.4169, 0.8864], ["O", 0.0684, 0.6947, 0.5595], ["O", 0.9848, 0.6111, 0.9257], ["Dy", 0.242, 0.7381, 0.492], ["Dy", 0.771, 0.2239, 0.0169], ["O", 0.3301, 0.9226, 0.4164], ["O", 0.3168, 0.4874, 0.8467], ["O", 0.0206, 0.0215, 0.1968], ["O", 0.1371, 0.7725, 0.3152], ["O", 0.5504, 0.742, 0.373], ["O", 0.8825, 0.3757, 0.7088], ["O", 0.5108, 0.6829, 0.6897], ["Al", 0.7096, 0.1378, 0.542], ["Al", 0.81, 0.909, 0.5004], ["O", 0.0947, 0.504, 0.7573], ["N", 0.4679, 0.0422, 0.9545], ["Dy", 0.2341, 0.3768, 0.703], ["N", 0.4279, 0.789, 0.1226], ["Al", 0.3443, 0.039, 0.3142], ["O", 0.9217, 0.9085, 0.3928], ["Al", 0.4628, 0.6525, 0.0476], ["Al", 0.4432, 0.5571, 0.7681], ["Dy", 0.5356, 0.9162, 0.4292], ["Al", 0.1492, 0.9143, 0.8638], ["N", 0.6099, 0.8772, 0.8191], ["O", 0.7467, 0.0526, 0.9371], ["O", 0.7067, 0.0344, 0.6628], ["O", 0.1358, 0.2604, 0.8269], ["Al", 0.0409, 0.831, 0.6252], ["Dy", 0.1502, 0.2891, 0.3723], ["O", 0.8355, 0.6563, 0.7257], ["Dy", 0.5393, 0.1255, 0.7352], ["Dy", 0.1889, 0.6418, 0.8549], ["O", 0.0466, 0.8158, 0.7845]]}, "structure_after_r2scan": {"lattice_angstrom": [[11.848, -0.194, 0.016], [-0.194, 11.443, 0.101], [0.016, 0.101, 11.143]], "sites_fractional": [["Al", 0.359, 0.5156, 0.2854], ["O", 0.6143, 0.2546, 0.8786], ["O", 0.3939, 0.2653, 0.0123], ["Al", 0.5213, 0.1923, 0.9939], ["Dy", 0.2477, 0.7941, 0.1431], ["O", 0.4484, 0.4169, 0.3686], ["N", 0.6018, 0.238, 0.1285], ["Dy", 0.6312, 0.7539, 0.203], ["O", 0.7835, 0.1122, 0.1821], ["O", 0.9973, 0.2867, 0.255], ["N", 0.4891, 0.0471, 0.2532], ["O", 0.7875, 0.4341, 0.9807], ["O", 0.9074, 0.9039, 0.6128], ["N", 0.6079, 0.2433, 0.5917], ["Dy", 0.5058, 0.6002, 0.5101], ["Al", 0.1121, 0.532, 0.1623], ["Dy", 0.9023, 0.1326, 0.3277], ["O", 0.2634, 0.9718, 0.7707], ["Al", 0.7633, 0.6585, 0.5811], ["Dy", 0.3048, 0.034, 0.585], ["O", 0.2178, 0.4511, 0.2501], ["Al", 0.0365, 0.1543, 0.8832], ["Dy", 0.2791, 0.4115, 0.0339], ["Dy", 0.4432, 0.2736, 0.2335], ["Dy", 0.8457, 0.6272, 0.0699], ["Dy", 0.399, 0.8253, 0.7905], ["O", 0.1762, 0.2213, 0.1092], ["Dy", 0.989, 0.5153, 0.591], ["N", 0.4285, 0.4983, 0.1323], ["O", 0.7064, 0.0229, 0.4255], ["N", 0.2439, 0.9899, 0.1952], ["N", 0.3297, 0.1827, 0.3939], ["Al", 0.139, 0.066, 0.1085], ["Al", 0.4733, 0.9467, 0.115], ["N", 0.955, 0.2424, 0.9813], ["Dy", 0.653, 0.6859, 0.8479], ["N", 0.8185, 0.7625, 0.2025], ["N", 0.6384, 0.9373, 0.1163], ["N", 0.8376, 0.8044, 0.934], ["Dy", 0.5986, 0.4401, 0.0152], ["Al", 0.6252, 0.9626, 0.9522], ["N", 0.4782, 0.9515, 0.6202], ["Al", 0.6177, 0.8903, 0.6615], ["Al", 0.0418, 0.2865, 0.1064], ["Dy", 0.8344, 0.96, 0.7882], ["Dy", 0.106, 0.9606, 0.3555], ["O", 0.2293, 0.8115, 0.9425], ["Al", 0.9258, 0.7224, 0.8371], ["N", 0.117, 0.0354, 0.949], ["O", 0.5716, 0.4929, 0.8273], ["Dy", 0.29, 0.1366, 0.879], ["Dy", 0.8447, 0.929, 0.1042], ["Al", 0.6351, 0.0857, 0.1959], ["O", 0.985, 0.5848, 0.2059], ["Dy", 0.9473, 0.7147, 0.3405], ["O", 0.6657, 0.5366, 0.5878], ["O", 0.8388, 0.2015, 0.4991], ["O", 0.4049, 0.465, 0.6365], ["O", 0.2703, 0.7164, 0.6972], ["O", 0.958, 0.1023, 0.7623], ["N", 0.6305, 0.6308, 0.0463], ["O", 0.434, 0.6622, 0.9007], ["O", 0.2111, 0.6123, 0.0731], ["O", 0.0849, 0.4269, 0.0495], ["N", 0.1061, 0.3699, 0.5408], ["O", 0.0609, 0.1329, 0.444], ["N", 0.7001, 0.804, 0.5581], ["O", 0.3382, 0.6201, 0.3959], ["O", 0.8608, 0.6103, 0.4773], ["O", 0.1476, 0.9164, 0.5514], ["Dy", 0.9854, 0.2194, 0.6076], ["N", 0.3664, 0.195, 0.6982], ["Dy", 0.4383, 0.2999, 0.5361], ["Dy", 0.6888, 0.388, 0.7066], ["Dy", 0.9603, 0.4244, 0.883], ["O", 0.0583, 0.7005, 0.551], ["O", 0.9877, 0.6164, 0.9276], ["Dy", 0.237, 0.7425, 0.4946], ["Dy", 0.7735, 0.2253, 0.0122], ["O", 0.3339, 0.9224, 0.4171], ["O", 0.3074, 0.485, 0.8526], ["O", 0.0108, 0.0303, 0.1892], ["O", 0.1333, 0.7754, 0.3159], ["O", 0.5489, 0.7369, 0.3766], ["O", 0.8802, 0.3775, 0.7029], ["O", 0.5002, 0.6797, 0.6885], ["Al", 0.7082, 0.1384, 0.537], ["Al", 0.8059, 0.9106, 0.4931], ["O", 0.0918, 0.5041, 0.7543], ["N", 0.4812, 0.0395, 0.958], ["Dy", 0.2278, 0.383, 0.6988], ["N", 0.4335, 0.7896, 0.1261], ["Al", 0.343, 0.0432, 0.3088], ["O", 0.9144, 0.9172, 0.3808], ["Al", 0.463, 0.6477, 0.0556], ["Al", 0.4373, 0.5522, 0.7753], ["Dy", 0.5278, 0.9131, 0.4244], ["Al", 0.1518, 0.911, 0.8611], ["N", 0.6106, 0.8707, 0.8228], ["O", 0.7512, 0.0523, 0.933], ["O", 0.7057, 0.0334, 0.6609], ["O", 0.1442, 0.2511, 0.8168], ["Al", 0.0368, 0.8364, 0.6195], ["Dy", 0.1558, 0.2887, 0.3706], ["O", 0.8345, 0.6517, 0.7286], ["Dy", 0.5409, 0.1168, 0.7386], ["Dy", 0.1845, 0.6373, 0.864], ["O", 0.0459, 0.8176, 0.7818]]}, "run_times": ["r²SCAN and HSE06 on the channel in our DFT code, 2 runs (3 to 12 atoms): 10 to 58 s each on 16 vCPUs (AMD EPYC).", "melt, quench and vibrations of the glass with PET-MAD, 6 runs (108 atoms): 2,510 to 3,052 s each on 4 vCPUs (AMD EPYC).", "r²SCAN relaxation of the glass in our DFT code, 6 runs (108 atoms): 122 to 283 s each on 16 vCPUs (AMD EPYC).", "levels of the glass in our DFT code, once with HSE06 and twice with dielectric-dependent PBE0, 6 runs (108 atoms): 215 to 711 s each on 16 vCPUs (AMD EPYC, Intel Xeon).", "melt and quench of the film with PET-MAD, 16 runs (143 atoms): 2,087 to 2,747 s each on 4 vCPUs (AMD EPYC).", "relaxation of the sheet on the film with PET-MAD and D3, 16 runs (179 atoms): 453 to 645 s each on 4 vCPUs (AMD EPYC).", "r²SCAN+rVV10 relaxation of the stack in our DFT code, 16 runs (179 atoms): 103 to 230 s each on 16 vCPUs (AMD EPYC, Intel Xeon)."]}